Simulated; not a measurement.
{"formula": "V", "space_group": "Pmma", "property": "plasma frequency and Fermi velocity", "method": {"name": "r²SCAN", "program": "The DFT code and BoltzTraP2 26.3.1", "known_error": "In our tests on 28 metals, its plasma frequencies missed the measured ones by 13% in the median and were mostly too high, most of all in the magnets Fe and FeSn, at 1.7 and 2.6 times the measured."}, "notes": ["BoltzTraP2 interpolated the bands from 1512 irreducible k-points. The sums over the Fermi surface are at 300 K, without spin–orbit coupling. The plasma frequency is Drude's, unscreened. All electrons are taken to have one mean free path λ, which isn't calculated. Correlations that make electrons heavier are left out."], "structure": {"cell": {"a": 4.898, "b": 4.458, "c": 2.451}, "sites": [["V", "2a", 0, 0, 0], ["V", "2f", 0.25, 0.5, 0.4379]], "relaxed_in": "r²SCAN", "starting_structure": "a calculated one from the Alexandria database"}, "values": {"plasma_frequency_eV": 6.43, "rms_fermi_velocity_1e5_m_per_s": 4.21, "resistivity_times_mean_free_path_1e-16_ohm_m2": 5.33, "lowest_plasma_frequency_eV": 5.38, "highest_plasma_frequency_eV": 7.03, "resistivity_times_mean_free_path_along_best_axis_1e-16_ohm_m2": 4.66, "resistivity_times_mean_free_path_along_worst_axis_1e-16_ohm_m2": 7.09}, "measured": ["Measured on V (Im-3m): plasma energy 5.29 eV (from infrared Drude fit, optical).", "Measured on V (Im-3m): plasma energy 5.16 eV (Drude fit by eye to infrared optical constants).", "Measured on V (Im-3m): plasma energy 4.9 eV (295 K, Drude fit)."], "ground_state": {"method": "r²SCAN", "program": "dft", "energy_above_hull_meV_per_atom": 74, "magnetic_order": "none"}, "notes_on_the_results": {"notes": ["The plasma frequency is 7.03 eV along c, 6.77 along a and 5.38 along b, with a root mean square of 6.43. On their own k-mesh, these sums have 1.20 states per eV and atom at the Fermi level.", "The resistivity times λ is 4.66 × 10⁻¹⁶ Ω m² along c, 4.83 along a and 7.09 along b, with a harmonic mean of 5.33.", "The remaining notes are on the crystal's structure and ground state.", "The crystal's relaxation began in space group Pbcm with 8 atoms in the primitive cell, and ended within 0.03 Å of the higher symmetry of space group Pmma.", "The crystal lies 74 meV per atom above another structure of this formula, a measured one (COD 4302557) in space group Im-3m."]}, "run_times": {"this_property": ["r²SCAN single point with band energies, 4 runs (4 atoms, 840 k-points): from 8 s (bands at 236 k-points) to 11 s (bands at 320 k-points) on 4 vCPUs (AMD EPYC), summing to 39 s.", "r²SCAN single point with band energies (4 atoms, 840 k-points, bands at 1,512 k-points): 9 s on 16 vCPUs (AMD EPYC).", "BoltzTraP2, band interpolation and Boltzmann transport, 3 runs (4 atoms, 6 bands): from 9 s (236 irreducible k-points) to 18 s (1,512 irreducible k-points) on 4 vCPUs (AMD EPYC), summing to 36 s.", "Together these used 7.4 vCPU-minutes."]}}